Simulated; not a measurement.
{"what": "Modifying a surface, as before an etch: added O, on bare Al(110)", "coverage": "1 O atom in the cell, which is 1.1 per nm², or 1/8 for each (1×1) cell of the unreconstructed face", "series": "The coverage changes, through 1, 2, 4, 6, 8, 12, 16 and 24 in the cell.", "method": "Plane-wave PAW DFT in our DFT code, with a smooth cutoff centred on 570 eV, a shifted 3×4 mesh, a dipole correction, and Gaussian smearing of 0.2 eV, extrapolated to zero. Slabs and gases were relaxed in r²SCAN+rVV10. RPBE and rev-vdW-DF2 are single points on the r²SCAN+rVV10 structures and lattice, and of those only rev-vdW-DF2 has dispersion. The cell keeps the untreated lattice, so a modified layer can be strained. Energies have no zero-point, thermal or spin–orbit terms, and none is a barrier. Each slab's energy had a search for lower electronic states, spin-polarised ones included. Each gas is the lowest of a few shapes, in each functional's own lowest spin, which needn't be the measured ground state.", "starting_surface": "Al₆₄, over 90.0 Å². The slab was cut from the bulk crystal, with 8 atomic layers. The lowest 3 are held at the bulk's places.", "search": "Basin hopping with short anneals, on the learned potentials PET-MAD-XS and PET-MAD-S (1.6), which have no spin, tried 6,136 structures, with the added atoms on the surface, in its bonds and beneath it. The lowest structures with other added elements were also tried here, first on a learned potential. The surface's own atoms could move, but none was added or lost. A structure didn't count if a molecule had come off, if two like added atoms had bonded, if one lay among the held atoms, or if it stood over 6 Å above the starting top. DFT calculated 16 of them and relaxed 3, with PET-MAD-S choosing the optimiser's steps. DFT ranked them without spin, apart from the few that had a search for lower states. The lowest in this cell needn't be the real surface's form, nor one that it can reach.", "known_errors": "This kind's check against measurements passed for structures, and missed for energies and levels. In r²SCAN+rVV10, 25 bond lengths of adatoms on metals, Si and Ge were off by a mean 1.3% (0.03 Å), and the commonest site was right in all 30 layers, though for I on Ni(100) the lowest structure was a rebuilt one, and not the measured overlayer. It overbound H, O, Cl and I on metals by a mean 12% of the bond to the free atom (0.41 eV in 14 cases, against a mark of 8%), and by 28% in the four with a halogen. On those 14, rev-vdW-DF2 erred by 12% and RPBE by 5%. They take the lowest calculated coverage, which can be below the measured one. In r²SCAN+rVV10, eight changes of a work function, ionisation energy or electron affinity were off by a mean 38% (0.51 eV, against a mark of 25%), and 11 of 12 measured signs were right. The largest error was 87% (2.6 eV), for O on diamond, where the search found a rebuilt layer that the real surface needn't have. Against nine measured enthalpies of reactions among main-group gases, the bare electronic energies were off by a mean 2% (0.16 eV) in r²SCAN+rVV10, 8% in RPBE, 5% in rev-vdW-DF2 and 2% in HSE06. Against four of tungsten's fluorides, which also lack spin–orbit coupling, r²SCAN+rVV10 overbound by a mean 7% (0.9 eV). Removal energies haven't been checked against measurements, and aren't etch rates. They can jump by several eV between coverages, with how well the hole heals. Of about 1,600 whose remaining atoms another calculation also reached, a fifth were over 10% lower with the rest in its lowest known form. RPBE's removal energies can be far below the others'. In one test each on Si, TiN and HfO₂, relaxing the slabs in RPBE at its own volume raised them by 1, 5 and 19% (up to 0.65 eV), which closed under a fifth of that difference. A second search, twice as hard and from another seed, ended over 0.05 eV a cell above or below the first in 3 of 78 plain overlayers, and in 33 of 76 rebuilt layers. Those 33 differed by a median 3% of the mean reaction energy (0.04 eV), and four by over 10%. On the same structures and one k-point, VASP differed from our DFT code by a mean 0.7% in both 173 reaction energies (0.01 eV) and 100 removal energies (0.03 eV).", "lowest_structure_in_r²SCAN+rVV10": "The added atoms lie on the surface, and break none of its back bonds.", "reaction_energies_eV (negative is downhill)": [{"reaction": "1/2 O₂(g) → O(surface)", "mean_from_the_starting_surface": {"r²SCAN+rVV10": -4.25, "RPBE": -3.58, "rev-vdW-DF2": -4.09}, "methods_on_its_sign": "they agree"}, {"reaction": "O(g) → O(surface)", "mean_from_the_starting_surface": {"r²SCAN+rVV10": -7.09, "RPBE": -6.48, "rev-vdW-DF2": -7.17}, "methods_on_its_sign": "they agree"}, {"reaction": "H₂O(g) → O(surface) + H₂(g)", "mean_from_the_starting_surface": {"r²SCAN+rVV10": -1.77, "RPBE": -1.22, "rev-vdW-DF2": -1.67}, "methods_on_its_sign": "they agree"}], "taking_off_an_atom": {"about": "The energy to take one atom of the surface into the gas, alone or with ligands from within 5 Å. PET-MAD-S ranked up to 12 unlike atoms that have enough within that reach, mostly with only their own and the nearest others, and DFT relaxed what the easiest of those left behind. That had no further search, so each value is an upper bound on its reaction's energy in this cell. A lone atom was taken from a modified site. Bonds and moves are net changes, since a like atom can drop into the hole. Only these products were tried.", "from_this_surface": [{"leaves_as": "Al(g)", "its_unpaired_electrons_in_r²SCAN+rVV10": 1, "energy_eV": {"r²SCAN+rVV10": 4.24, "RPBE": 3.41, "rev-vdW-DF2": 3.68}, "methods_on_the_sign": "they agree", "bonds_cut": {"Al–Al": 10, "Al–O": 1}, "atoms_tried": 2, "largest_move_of_the_rest_Å": 0.68}, {"leaves_as": "AlO(g)", "its_unpaired_electrons_in_r²SCAN+rVV10": 1, "energy_eV": {"r²SCAN+rVV10": 5.51, "RPBE": 4.37, "rev-vdW-DF2": 4.9}, "methods_on_the_sign": "they agree", "bonds_cut": {"Al–Al": 7, "Al–O": 3}, "its_ligands": "It had none of its 1 ligand, and took 1 from other atoms.", "atoms_tried": 9, "largest_move_of_the_rest_Å": 0.19}], "from_the_starting_surface": [{"leaves_as": "Al(g)", "its_unpaired_electrons_in_r²SCAN+rVV10": 1, "energy_eV": {"r²SCAN+rVV10": 3.92, "RPBE": 3.27, "rev-vdW-DF2": 3.48}, "methods_on_the_sign": "they agree", "bonds_cut": {"Al–Al": 7}, "atoms_tried": 3, "largest_move_of_the_rest_Å": 0.09}]}, "the_modified_layer": {"about": "All in r²SCAN+rVV10, as means over each group. For the surface's own atoms, two numbers are the values before and after the modification. Bonds are judged by distance. A back bond joins two of the starting surface's atoms, other than H and terminal groups, and counts as broken once it's 25% longer or another atom has gone into it. ICOHP (more negative for a stronger covalent bond, and not a bond energy) and the bond order ICOBI come from our DFT code's own, still provisional projection, and compare only between bonds of the same elements. Bader's charges are left out where their basins are in doubt. Löwdin's depend on the projection, and show only trends.", "added_atoms": [{"atoms": "1 O, bonded to 3 Al", "height_over_those_Å": 0.79, "Bader_charge_e": -1.84, "Löwdin_charge_e": -0.8, "O–Al": {"length_Å": 1.848, "range_Å": [1.82, 1.91], "ICOHP_eV": -4.92, "ICOBI": 0.49}}], "lowest_and_highest_added_atom_over_the_starting_top_Å": [0.41, 0.41], "mean_distance_to_the_nearest_like_added_atom_Å": {"O": 7.98}, "the_surface's_atoms": [{"atoms": "3 Al, bonded to 1 O of the added atoms", "rise_Å": 0.07, "Bader_charge_e": [-0.02, 0.69], "change_of_Löwdin_charge_e": 0.36, "back_bonds_an_atom": {"before": 8.3, "kept": 8.3}, "kept_back_bonds": {"to": "Al", "length_Å": [2.801, 2.834], "ICOHP_eV": [-2.03, -1.75], "ICOBI": [0.324, 0.257]}}], "broken_back_bonds_in_the_cell": 0}, "levels_eV": {"work_function_before_and_after": {"r²SCAN+rVV10": [4.18, 4.12], "RPBE": [4.03, 3.96], "rev-vdW-DF2": [4.26, 4.21]}, "its_change": {"r²SCAN+rVV10": -0.06, "RPBE": -0.06, "rev-vdW-DF2": -0.05}}, "other_structures": {"others_that_r²SCAN+rVV10_relaxed_to_within_0.01_to_0.2_eV_a_cell": 1, "some_with_other_sites_or_bonds (which needn't be the next lowest)": [{"r²SCAN+rVV10_energy_above_this_one_eV_a_cell": 0.14, "added_atoms": "1 O bonded to 2 Al. Broken bonds of the surface's own: 0."}, {"r²SCAN+rVV10_energy_above_this_one_eV_a_cell": 0.53, "added_atoms": "1 O bonded to 3 Al. Broken bonds of the surface's own: 6. New ones: 4."}]}, "structure": {"about": "Relaxed in r²SCAN+rVV10, in Cartesian Å, and without its 40 deepest atoms.", "cell": [[11.281, 0.0, 0.0], [0.0, 7.977, 0.0], [0.0, 0.0, 29.0]], "added": ["O 1.41 7.20 12.23"], "others": ["Al 11.26 3.92 11.83", "Al 2.85 3.92 11.83", "Al 5.65 3.99 11.82", "Al 8.45 3.99 11.82", "Al 5.65 0.02 11.82", "Al 8.45 0.02 11.82", "Al 11.15 0.08 11.79", "Al 2.95 0.08 11.79", "Al 1.41 6.00 10.73", "Al 7.05 5.98 10.49", "Al 9.87 5.98 10.49", "Al 4.23 5.98 10.49", "Al 7.05 2.01 10.48", "Al 1.41 2.01 10.45", "Al 4.25 2.03 10.45", "Al 9.85 2.03 10.45", "Al 0.00 7.96 9.04", "Al 2.82 7.96 9.04", "Al 0.01 4.00 9.04", "Al 2.81 4.00 9.04", "Al 8.47 7.98 9.03", "Al 5.63 7.98 9.03", "Al 8.46 3.99 9.02", "Al 5.64 3.99 9.02"]}, "run_times": ["r²SCAN+rVV10 relaxation of the starting surface in our DFT code, with other functionals' single points (64 atoms): 290 s on 16 vCPUs (AMD EPYC).", "r²SCAN+rVV10 relaxations of a gas in our DFT code, with other functionals' single points, 6 runs (1 to 3 atoms): 29 to 1,029 s each on 8 vCPUs (AMD EPYC).", "relaxations with the treatment undone, on the learned potential PET-MAD-S (1.6): 60 s on 32 vCPUs (AMD EPYC 9755).", "r²SCAN+rVV10 relaxations of the surfaces that products leave behind, in our DFT code, with other functionals' single points, 2 runs (63 to 64 atoms): 539 to 867 s each on 32 vCPUs (AMD EPYC).", "basin hopping on the learned potentials PET-MAD-XS and PET-MAD-S (1.6), 2 runs (65 atoms): 417 to 618 s each on 16 vCPUs (AMD EPYC).", "r²SCAN+rVV10 relaxations of a coverage's candidates in our DFT code, with other functionals' single points (65 atoms): 1,548 s on 32 vCPUs (Intel Xeon).", "relaxations with a learned potential, and not DFT (65 atoms): 1 s on one shared H100."]}